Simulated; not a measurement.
{"material": "amorphous Al₂O₃", "defect": "Se in place of Al", "method": "These results are calculated by density functional theory, in the hybrid HSE06 unless a key names another functional. The film is modelled by 6 periodic cells, with no surface, which were chosen from 8 for a low energy and a wide gap. First the learned potential PET-MAD-S 1.6 quenched them from the melt at about 60 K/ps, with springs to keep hot anions from pairing. r²SCAN then aged each by keeping whichever of over 100 local disturbances lowered it, and r²SCAN+rVV10 relaxed it to zero stress. Plain r²SCAN then relaxed its atoms once more. Each site is a random Al atom of a cell. The film only relaxes about the defect, and isn't melted or annealed with it, so an impurity that was there during growth may be bonded otherwise. Our plane-wave PAW DFT code relaxed each charge at fixed volume and spin, first in r²SCAN (500 eV) from distorted starts and from the neighbouring charges' structures, and then in HSE06 (450 eV) from the best of those, and at some sites also from the bond that two holes make in the cell with nothing added, at the k-point (¼, ¼, ¼), with Γ too for the band edges. Spin–orbit coupling and zero-point motion are left out. Charged cells have Kumagai and Oba's correction, and vertical levels that of Gake et al., both in our own code, with the film's dielectric constants from perturbation theory in r²SCAN, at Γ in one to three of its cells. A carrier that is trapped away from the defect gets a point charge of its own, even in a neutral cell. Where such a neutral has one pair and no spin, the defect's point charge is shifted by the dipole of the ions' moves. With a distant carrier the correction is rough, and can be off by more than the error stated below.", "known_error": "In our tests, mostly on vacancies, H and main-group guests in oxides and nitrides, a site's thermodynamic level in HSE06 moved by 0.05 eV in VASP at the same structures (root mean square), by 0.2 in a cell four times as large, and by 0.2 with 60% more starts, which moved a mean of six sites by 0.1. Most hardly moved, and a few by 1 eV or more. Those starts moved HSE06's vertical levels by 0.4 eV, and formation energies in both HSE06 and r²SCAN by 0.2, apart from two sites in Si₃N₄. Where we compared them, HSE06's gaps of such cells lay from about 1.5 eV under measured ones (SiO₂ and AlN) to about 1 over (Nb₂O₅), so whether a level near an edge is in a real film's gap isn't settled.", "check_against_measurements": "In HSE06, eleven vertical levels in amorphous oxides were 0.9 eV from measured absorption, photoemission and detrapping energies (root mean square), which misses our bar of 0.6, though an absorption also has the attraction that these leave out. The error in a change was 1.2 eV, against 2.1 for predicting none. HSE06's thermodynamic levels in two silicate glasses failed against redox potentials in melts: under 80% of pairs were in order, and changes were worse than predicting none. A melt compensates each charge and these cells don't, and the errors follow the defect's charge, by about 1 eV for each unit.", "definitions": "A level is the Fermi level at which two relaxed charges are equal in energy, whatever barrier lies between them. A vertical level keeps the atoms of its first charge, and has no attraction between electron and hole. Each method's edges are its own highest filled and lowest empty levels of the same cell with nothing added. They can be tail states, and they and the film's own traps can lie on the miscoordinated atoms that a fast quench leaves. U is the level at which a charge gains an electron less that at which it loses one. It is given only at sites where every carrier is on or beside the defect, and the spin on the Se changes in both steps with no bond between anions made or broken, so its mean needn't be the difference of the mean levels. A carrier counts as spread if under about half of it lies in a sphere of 15 atoms' volume. So small a cell can't hold a shallow, hydrogen-like state. A state with no unpaired electron is spin-restricted. Each method has its own state of each charge, which is the lowest that it found before any correction, except that one with a spread carrier has to be 0.7 eV lower to count, and one with a carrier trapped elsewhere 0.5 eV. Charges that weren't tried can be lower, as the film itself can trap further carriers. A bond is any contact within 0.45 Å of the covalent radii's sum that no third atom bridges at over 80°. But two cations, or two anions, that have two N or O neighbours in common count as bonded only if they share a filled orbital near the gap. Formation energies have the Fermi level at the method's own valence edge, and exchange atoms with trigonal Se and fcc Al. They leave out what the glass itself gained, where undoing the defect shows a gain. If the Se held all the change, its formal valence would be the charge plus 3. An atom's spin or share is that in its Voronoi cell. Where a state lists contacts between the film's cations, two that have an N or O neighbour in common appear only if they share a filled orbital near the gap. A real bond can be missing from that list.", "charges_tried": ["+3", "+2", "+1", "0"], "site": "2 of 6", "place_angstrom": [4.94, 3.39, 0.65], "bonds_of_the_Al_that_was_there_in_r2scan": "O at 1.72, O at 1.80, O at 1.83, O at 1.85 Å", "the_host_cells_atoms_by_number_of_bonds_in_r2scan": {"Al": {"4": 15, "5": 23, "6": 6}, "O": {"3": 53, "4": 13}}, "structure_before_relaxing_made_from_the_r2scan_host": {"lattice_angstrom": [[10.613, 0.201, -0.081], [0.205, 10.437, 0.081], [-0.082, 0.079, 10.507]], "positions_angstrom": {"Al1": [0.09, 1.56, 0.84], "Al2": [10.36, 4.73, 2.03], "Al3": [6.08, 9.12, 5.41], "Al4": [9.08, 7.19, 0.72], "Al5": [10.92, 10.19, 6.19], "Al6": [1.1, 4.56, 4.69], "Al7": [6.62, 8.23, 0.24], "Al8": [9.06, 8.56, 5.36], "Al9": [1.17, 6.33, 0.69], "Al10": [4.14, 3.89, 6.07], "Al11": [7.08, 5.2, 1.77], "Al12": [8.58, 2.74, 2.85], "Al13": [2.58, 0.48, 10.49], "Al14": [9.51, 4.34, 10.03], "Al15": [2.22, 7.5, 3.26], "Al16": [2.23, 0.08, 2.8], "Al17": [2.49, 2.92, 2.47], "Al18": [5.13, 1.25, 6.06], "Al19": [7.21, 7.86, 8.08], "Al20": [0.53, 5.56, 7.91], "Al21": [8.42, 10.6, 7.16], "Al22": [1.73, 3.21, 9.79], "Al23": [7.7, 0.56, 4.2], "Al24": [4.23, 6.46, 1.15], "Al25": [4.42, 6.78, 4.52], "Al26": [8.57, 10.39, 1.24], "Al27": [3.4, 0.84, 7.99], "Al28": [3.11, 9.39, 5.75], "Al29": [7.22, 7.48, 3.51], "Al30": [3.38, 5.25, 9.05], "Al31": [4.31, 8.61, 8.99], "Al32": [5.32, 0.55, 1.58], "Al33": [9.28, 2.84, 5.79], "Al34": [1.35, 7.0, 5.89], "Al35": [0.6, 8.96, 0.97], "Al36": [8.89, 1.88, 8.99], "Al37": [0.77, 8.59, 8.83], "Al38": [8.07, 4.79, 7.88], "Al39": [5.87, 0.5, 9.29], "Al40": [1.98, 2.05, 5.36], "Al41": [5.67, 2.74, 3.42], "Al42": [5.21, 6.2, 7.2], "Al43": [8.29, 5.3, 4.63], "O44": [8.32, 8.74, 7.01], "O45": [2.55, 9.13, 3.89], "O46": [5.61, 7.96, 4.1], "O47": [4.9, 7.86, 0.37], "O48": [7.68, 9.16, 4.2], "O49": [2.32, 1.61, 3.64], "O50": [1.3, 4.11, 2.92], "O51": [4.42, 4.56, 7.69], "O52": [2.65, 3.84, 5.13], "O53": [8.09, 3.51, 9.12], "O54": [4.93, 5.49, 5.53], "O55": [3.56, 0.18, 1.6], "O56": [6.92, 5.65, 3.52], "O57": [7.93, 7.68, 9.81], "O58": [6.89, 6.04, 7.9], "O59": [4.64, 10.19, 5.4], "O60": [0.76, 0.08, 1.77], "O61": [8.58, 7.0, 4.72], "O62": [9.1, 1.82, 7.19], "O63": [3.36, 1.94, 6.51], "O64": [9.35, 4.43, 3.54], "O65": [6.83, 9.94, 0.89], "O66": [7.57, 0.63, 8.7], "O67": [8.4, 4.39, 6.17], "O68": [5.33, 2.82, 5.15], "O69": [6.1, 9.01, 8.99], "O70": [10.71, 7.76, 10.08], "O71": [4.14, 6.87, 8.51], "O72": [3.13, 7.54, 5.64], "O73": [3.75, 6.57, 2.88], "O74": [10.49, 2.8, 9.6], "O75": [10.85, 8.54, 5.49], "O76": [1.85, 2.16, 0.93], "O77": [9.48, 8.92, 1.32], "O78": [8.15, 2.31, 4.53], "O79": [1.4, 6.33, 4.22], "O80": [1.78, 4.55, 8.55], "O81": [2.77, 6.14, 10.64], "O82": [0.5, 5.4, 6.19], "O83": [0.35, 2.83, 5.37], "O84": [1.73, 7.82, 1.67], "O85": [5.88, 7.9, 6.69], "O86": [1.59, 0.27, 5.76], "O87": [7.36, 7.29, 1.71], "O88": [10.36, 6.49, 1.81], "O89": [0.6, 4.6, 0.35], "O90": [8.48, 0.91, 2.59], "O91": [5.16, 1.19, 7.84], "O92": [9.6, 5.42, 8.55], "O93": [9.32, 0.88, 0.03], "O94": [9.36, 10.47, 5.44], "O95": [4.26, 3.12, 2.33], "O96": [1.21, 7.22, 7.77], "O97": [6.96, 3.41, 2.33], "O98": [9.81, 3.02, 1.61], "O99": [6.74, 0.37, 5.86], "O100": [2.28, 1.61, 9.1], "O101": [5.49, 5.13, 0.93], "O102": [5.94, 1.0, 3.18], "O103": [5.6, 1.76, 0.26], "O104": [8.56, 5.19, 0.74], "O105": [3.3, 9.5, 7.62], "O106": [3.5, 3.78, 10.14], "O107": [4.25, 10.33, 9.73], "O108": [1.6, 9.6, 10.1], "O109": [10.49, 9.99, 7.86], "Se110": [4.94, 3.39, 0.65]}}, "gap_in_hse06_ev": 5.55, "gap_in_r2scan_ev": 4.45, "levels": [{"charges": "+3/+2", "above_valence_edge_in_hse06_ev": -0.11, "below_conduction_edge_in_hse06_ev": 5.66, "above_valence_edge_in_r2scan_ev": -1.35, "notes_on_hse06": ["Here it lies below the valence edge, so charge +3 is at best metastable.", "Here a carrier lies mainly on the film's atoms beyond the defect's first neighbours at charge +2, in a trap that the film has anyway or that the defect made."]}, {"charges": "+2/+1", "above_valence_edge_in_hse06_ev": 0.43, "below_conduction_edge_in_hse06_ev": 5.13, "above_valence_edge_in_r2scan_ev": -0.28, "notes_on_hse06": ["Here a carrier lies mainly on the film's atoms beyond the defect's first neighbours at charge +2, in a trap that the film has anyway or that the defect made."]}, {"charges": "+1/0", "above_valence_edge_in_hse06_ev": 2.45, "below_conduction_edge_in_hse06_ev": 3.1, "above_valence_edge_in_r2scan_ev": 1.46}], "vertical_levels": [{"from_charge": "+3", "to_charge": "+2", "above_valence_edge_in_hse06_ev": 3.87, "below_conduction_edge_in_hse06_ev": 1.69}, {"from_charge": "+1", "to_charge": "0", "above_valence_edge_in_hse06_ev": 5.18, "below_conduction_edge_in_hse06_ev": 0.37}, {"from_charge": "0", "to_charge": "+1", "above_valence_edge_in_hse06_ev": 0.46, "below_conduction_edge_in_hse06_ev": 5.1}], "states_in_hse06": [{"charge": "+3", "unpaired_electrons": 0, "formation_energy_in_r2scan_ev": 7.68, "correction_included_in_hse06_ev": 2.2, "bonds_of_the_added_Se": "O at 1.61, O at 1.64, O at 1.65, O at 1.66 Å", "other_minima": [{"uncorrected_energy_over_this_in_hse06_ev": -0.03, "unpaired_electrons": 0, "carriers": "some trapped elsewhere in the film"}, {"uncorrected_energy_over_this_in_hse06_ev": 0.49, "unpaired_electrons": 2, "carriers": "some trapped elsewhere in the film"}], "unpaired_electrons_tried_in_either_method": [0, 2], "starts": {"HSE06": 3, "r²SCAN": 17}, "largest_force_ev_per_angstrom": 0.011, "relaxed_positions_of_atoms_that_moved_over_0.15_angstrom": {"Al11": [7.22, 5.14, 1.87], "Al15": [2.12, 7.54, 3.41], "Al17": [2.35, 3.01, 2.48], "Al22": [1.57, 3.16, 9.76], "Al24": [3.61, 7.11, 1.24], "Al32": [5.38, 0.55, 1.72], "Al35": [0.7, 8.9, 0.87], "Al39": [5.9, 0.27, 9.08], "Al41": [6.29, 2.7, 3.83], "O60": [0.96, 0.09, 1.51], "O76": [1.85, 2.32, 0.92], "O84": [1.9, 7.78, 1.64], "O95": [4.15, 3.41, 2.25], "O101": [5.77, 4.89, 0.74], "O103": [5.61, 2.02, 0.55], "O106": [3.75, 3.75, 10.07], "O108": [1.84, 9.4, 10.03], "Se110": [4.9, 3.49, 0.77]}}, {"charge": "+2", "unpaired_electrons": 1, "carriers": "some trapped elsewhere in the film", "lowest_of_the_charges_tried_at_fermi_levels": "below 0.43 eV", "formation_energy_in_r2scan_ev": 6.33, "correction_included_in_hse06_ev": 0.96, "bonds_of_the_added_Se": "O at 1.67, O at 1.84, O at 1.85, O at 2.11 Å", "atoms_with_most_spin": [{"atom": "O88", "spin": 0.6, "from_the_added_atom_angstrom": 6.2, "bonds": "Al at 1.81, Al at 1.88, Al at 1.92 Å"}, {"atom": "O89", "spin": 0.35, "from_the_added_atom_angstrom": 5.0, "bonds": "Al at 1.82, Al at 1.88, Al at 1.89 Å"}], "other_minima": [{"uncorrected_energy_over_this_in_hse06_ev": 0.52, "unpaired_electrons": 1, "carriers": "on or beside the defect"}], "unpaired_electrons_tried_in_either_method": [1], "starts": {"HSE06": 3, "r²SCAN": 25}, "largest_force_ev_per_angstrom": 0.043, "relaxed_positions_of_atoms_that_moved_over_0.15_angstrom": {"Al13": [2.67, 0.16, 10.35], "Al22": [1.71, 3.02, 9.69], "Al24": [4.24, 6.59, 1.3], "Al28": [3.05, 9.45, 5.55], "Al31": [4.47, 8.61, 8.32], "Al32": [5.29, 0.31, 1.58], "Al39": [5.85, 0.35, 9.2], "O47": [5.0, 8.05, 0.89], "O49": [2.43, 1.67, 3.54], "O72": [3.03, 7.56, 5.5], "O76": [1.8, 2.4, 0.9], "O79": [1.2, 6.35, 4.22], "O80": [1.82, 4.53, 8.76], "O82": [0.62, 5.33, 6.28], "O85": [5.6, 8.04, 6.85], "O86": [1.52, 0.34, 5.65], "O89": [0.43, 4.8, 0.47], "O95": [4.38, 3.09, 2.1], "O101": [5.48, 5.33, 1.06], "O103": [5.37, 1.5, 0.18], "O105": [3.2, 9.52, 7.38], "O106": [3.75, 3.71, 10.13], "O107": [4.23, 10.1, 9.47], "Se110": [5.23, 3.32, 0.47]}}, {"charge": "+1", "unpaired_electrons": 0, "carriers": "on or beside the defect", "lowest_of_the_charges_tried_at_fermi_levels": "above 0.43 eV and below 2.45 eV", "formation_energy_in_r2scan_ev": 6.04, "correction_included_in_hse06_ev": 0.34, "bonds_of_the_added_Se": "O at 1.66, O at 1.85, O at 1.92, O at 2.03 Å", "unpaired_electrons_tried_in_either_method": [0, 2], "starts": {"HSE06": 1, "r²SCAN": 20}, "largest_force_ev_per_angstrom": 0.011, "relaxed_positions_of_atoms_that_moved_over_0.15_angstrom": {"Al13": [2.64, 0.31, 10.37], "Al19": [7.28, 7.86, 8.22], "Al22": [1.58, 3.15, 9.76], "Al24": [4.2, 6.56, 1.28], "Al28": [3.04, 9.45, 5.57], "Al31": [4.45, 8.65, 8.36], "Al32": [5.3, 0.35, 1.6], "O46": [5.65, 7.9, 4.24], "O47": [5.01, 7.99, 0.86], "O85": [5.6, 8.08, 6.88], "O86": [1.51, 0.34, 5.63], "O87": [7.5, 7.25, 1.81], "O95": [4.39, 3.09, 2.12], "O101": [5.49, 5.3, 1.09], "O103": [5.42, 1.48, 0.19], "O105": [3.19, 9.56, 7.39], "O106": [3.77, 3.74, 10.15], "O107": [4.19, 10.15, 9.49], "Se110": [5.25, 3.37, 0.5]}}, {"charge": "0", "unpaired_electrons": 1, "carriers": "on or beside the defect", "lowest_of_the_charges_tried_at_fermi_levels": "above 2.45 eV", "formation_energy_in_r2scan_ev": 7.51, "bonds_of_the_added_Se": "O at 1.69, O at 1.83, O at 2.22 Å", "atoms_with_most_spin": [{"atom": "Se110", "spin": 0.63}, {"atom": "O106", "spin": 0.11, "from_the_added_atom_angstrom": 1.7, "bonds": "Se at 1.69, Al at 1.90, Al at 2.27 Å"}], "unpaired_electrons_tried_in_either_method": [1], "starts": {"HSE06": 1, "r²SCAN": 15}, "largest_force_ev_per_angstrom": 0.004, "relaxed_positions_of_atoms_that_moved_over_0.15_angstrom": {"O101": [5.56, 5.43, 0.96], "O103": [5.58, 1.58, 0.11], "O106": [3.77, 3.74, 10.09], "Se110": [5.45, 3.4, 0.05]}}]}